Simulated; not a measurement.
{"material": "amorphous SiO₂/largely crystalline HfO₂ with an oxide layer of 50% Dy and 50% Nb", "family": "dipole layers between amorphous silica and largely crystalline hafnia", "design": {"dopant": "Dy", "codopant": "Nb", "share": 50}, "added_cations_1e14_per_cm2": {"Dy": 3.63, "Nb": 3.63}, "method": "Learned potentials made this structure. NEP89 quenched the two films, and PET-MAD relaxed them, and then, with every mass set to 25 u, melted the middle of the stack at 5000 K, held it at 3200 K for 4.5 ps, cooled it to 1400 K in 9 ps and then to 100 K, and relaxed it. r²SCAN in our DFT code at 500 eV (PAW, Γ point, dipole correction) then relaxed it for up to 12 steps, towards 0.12 eV/Å. Atoms tagged 0 stayed where the potentials put them, and those tagged 2 moved as one body. The undoped stacks' and crystalline oxides' values were calculated beforehand in our DFT code, with the same PAW files. A threshold shift is the vacuum step of a blank, which is the same stack with a layer of HfO₂, less this stack's. The learned potential is poor for open 4f shells, so it melted Y in place of Dy, and only the DFT relaxation tells the two apart. There Dy is trivalent, with its 4f electrons held in the core, so their levels are left out of the gap.", "check_against_measurements": "This method missed its check: for six elements, differences between mean shifts were 0.32 V off, where 0.25 was allowed and predicting no change gives 0.44. That supports a large change's direction, and not its size. The other quantities are unchecked. Measured with Dy alone, in other stacks: about −0.25 V from a 1 nm cap, of which an unknown share reached the interface (Van Elshocht et al., Journal of Vacuum Science and Technology B 27, 209, 2009). No measured shift was compared for Nb.", "limits": "There is no silicon channel, gate metal or fixed charge, and the layer was put at the interface by hand. The potentials have no explicit long-range electrostatics. PET-MAD's energies favour large dipoles more than r²SCAN's do, so it probably exaggerates differences between layers. The slab's free faces can set its gap. The melt's height is fixed by an assumed volume for each oxide, which the added thickness mostly repeats.", "note": "This is one small glass. Its step scatters from glass to glass by 0.6 to 1.2 V, depending on the layer, so only the mean of many is a prediction. A state's shares are as our DFT code divides it among the atoms, and another division would give other shares.", "caution": "Some of these results are doubtful; see the notes after them.", "zero_of_the_shifts": "The blank only adds HfO₂ to HfO₂, which should shift nothing, yet its vacuum step lies 0.26 ± 0.05 V from that of the stack with no layer, for an unknown cause. So the zero of these shifts is unsure by about that much, and those from the blank were mostly more negative than the measured ones.", "threshold_shift_of_all_cells_V": {"mean": -0.308, "standard_error": 0.074, "cells": 126, "mean_from_the_stack_with_no_layer": -0.041}, "r2SCAN": {"vacuum_step_hafnia_less_silica_eV": -1.255, "slab_gap_eV": 3.527, "highest_filled_state_shares": {"O": 0.94, "Si": 0.01, "Hf": 0.02, "Dy": 0.01, "Nb": 0.01}, "lowest_empty_state_shares": {"O": 0.34, "Si": 0.0, "Hf": 0.05, "Dy": 0.0, "Nb": 0.61}, "threshold_shift_V": -0.363, "largest_force_left_eV_per_angstrom": 0.072, "dopants": {"Dy": {"effective_coordination_number": 5.18, "oxygen_bond_angstrom": 2.247, "share_of_its_oxygens_on_Si": 0.35, "share_of_its_oxygens_on_Hf": 0.55}, "Nb": {"effective_coordination_number": 4.36, "oxygen_bond_angstrom": 1.901, "share_of_its_oxygens_on_Si": 0.06, "share_of_its_oxygens_on_Hf": 0.65}}, "Si_O_Si_bridges": 43, "oxygens_on_one_Si": 10, "O_O_bonds": 0}, "structure_from_the_learned_potentials": {"cell_angstrom": [10.5, 10.5, 30.0], "elements": "O O O O O O Si Si O Si Si O Si Si O O O Si O O O O O Si O Si O O O O O O Si O O Si Si Si O Si O O O O Si O O O Si O O Si Si Si O Si O O O Si O Si O O O Si O O O Si O O O Hf O Hf O O Hf O O O O O Hf Hf O O O O O O Hf O Hf O O O O Hf O O O O O O Hf Hf Hf Hf O O Hf O O O Hf Hf O O O Hf O O O Hf Hf Hf O Hf O O O Hf Hf O O Hf O O O O O Hf O O O O O Dy O O Nb O O Nb Dy O O Dy Nb Dy O O Nb O O O", "tags": "010010110101110000001111100001100101110110010101000011100010001111111111211221122212122212112112111122211112121122222122212122222121121112112111111111111111111111111111", "positions_angstrom": [[6.141, 8.973, 7.596], [2.164, 3.539, 13.195], [9.391, 1.949, 9.356], [10.166, 5.298, 6.55], [0.81, 7.843, 10.234], [6.963, 2.756, 8.708], [8.364, 3.197, 9.442], [8.371, 7.901, 17.006], [1.742, 6.793, 5.778], [4.489, 8.512, 10.653], [8.683, 5.002, 7.156], [8.641, 0.465, 11.401], [8.666, 3.743, 12.482], [2.817, 6.206, 11.766], [5.403, 3.307, 6.75], [3.148, 7.397, 7.954], [1.824, 9.548, 8.279], [3.17, 6.574, 6.55], [3.683, 3.306, 8.728], [4.172, 9.455, 9.345], [3.216, 7.831, 11.504], [6.234, 1.773, 11.709], [9.316, 7.319, 11.93], [3.016, 3.567, 10.201], [5.346, 9.383, 11.687], [0.199, 6.823, 6.3], [8.494, 9.266, 6.872], [4.538, 7.1, 5.821], [6.724, 8.22, 5.3], [3.874, 2.609, 11.172], [0.73, 1.448, 12.409], [7.877, 6.436, 6.934], [0.592, 8.653, 8.866], [1.483, 3.214, 10.567], [10.077, 9.801, 9.349], [9.026, 0.421, 9.824], [0.381, 7.656, 11.803], [6.102, 9.028, 13.111], [7.638, 0.006, 9.11], [7.9, 6.57, 12.095], [4.981, 8.9, 14.252], [3.407, 5.007, 6.801], [8.854, 4.558, 8.729], [10.248, 3.899, 12.474], [5.357, 8.448, 6.239], [5.63, 4.454, 11.14], [4.016, 9.436, 6.581], [4.993, 3.315, 13.474], [8.147, 7.855, 6.09], [7.968, 3.675, 6.47], [6.979, 1.038, 6.762], [7.304, 10.127, 7.583], [5.238, 3.045, 11.91], [5.894, 5.71, 10.136], [7.122, 10.311, 13.343], [4.506, 4.257, 7.717], [0.11, 7.644, 7.702], [5.345, 5.358, 8.63], [6.916, 7.617, 12.871], [3.329, 9.028, 8.029], [9.567, 7.525, 5.322], [6.842, 2.643, 7.098], [8.141, 3.518, 10.975], [8.236, 2.338, 13.237], [5.19, 7.144, 10.266], [7.521, 1.099, 12.418], [3.127, 5.192, 10.558], [0.595, 1.452, 15.839], [7.4, 6.176, 10.585], [1.055, 2.984, 12.156], [1.258, 6.326, 12.177], [0.826, 8.808, 12.848], [10.342, 3.594, 24.698], [3.139, 8.806, 18.493], [5.086, 8.354, 19.188], [10.34, 10.285, 23.172], [5.091, 9.166, 22.885], [6.874, 7.692, 20.893], [4.894, 6.787, 20.603], [5.09, 6.444, 22.686], [5.091, 3.915, 22.876], [6.839, 3.595, 24.695], [4.533, 3.003, 19.898], [8.59, 9.17, 22.88], [5.2, 1.2, 20.546], [6.84, 5.033, 23.166], [10.343, 6.401, 24.638], [10.338, 1.151, 24.649], [6.671, 5.212, 21.019], [1.59, 9.165, 22.881], [10.335, 5.211, 21.06], [1.689, 10.244, 19.04], [1.59, 7.692, 24.269], [3.387, 0.413, 20.97], [10.431, 3.909, 19.419], [8.592, 3.92, 22.884], [8.437, 10.486, 19.106], [8.249, 2.58, 16.024], [6.938, 2.512, 20.691], [6.85, 9.199, 19.551], [5.098, 1.194, 22.688], [8.591, 6.447, 22.683], [3.338, 8.841, 24.7], [5.832, 0.738, 15.728], [10.26, 7.648, 20.473], [8.842, 9.436, 16.767], [3.505, 4.256, 14.434], [1.591, 2.446, 24.274], [8.566, 6.499, 20.513], [5.09, 7.694, 24.272], [10.331, 4.169, 17.178], [10.348, 0.01, 20.934], [10.343, 5.031, 23.166], [3.341, 6.398, 24.642], [1.595, 6.442, 22.684], [10.339, 8.842, 24.696], [3.34, 10.279, 23.171], [0.98, 6.255, 16.841], [6.84, 6.401, 24.64], [6.841, 8.843, 24.698], [8.592, 1.199, 22.688], [1.518, 1.154, 20.453], [1.592, 3.913, 22.88], [6.798, 7.793, 16.56], [3.342, 3.592, 24.697], [3.342, 5.031, 23.167], [8.59, 7.697, 24.268], [5.092, 2.447, 24.27], [3.343, 1.15, 24.641], [8.709, 1.424, 20.532], [1.587, 1.192, 22.691], [6.835, 10.471, 21.126], [5.356, 5.658, 18.81], [6.841, 10.285, 23.173], [1.49, 2.822, 16.782], [9.017, 2.47, 18.73], [3.363, 5.452, 21.046], [8.591, 2.447, 24.275], [1.406, 7.764, 18.249], [10.424, 2.515, 20.889], [6.845, 1.152, 24.649], [3.354, 2.384, 15.811], [1.333, 5.339, 18.897], [1.556, 6.528, 20.494], [8.574, 4.971, 19.156], [3.525, 10.216, 17.059], [8.036, 5.172, 12.961], [2.731, 10.382, 14.307], [6.643, 3.138, 18.043], [2.879, 8.156, 13.956], [1.622, 7.391, 15.442], [9.541, 6.847, 16.668], [5.461, 6.412, 16.922], [2.048, 4.638, 15.975], [3.897, 7.402, 17.152], [4.026, 0.596, 15.565], [0.571, 0.228, 14.025], [3.068, 7.884, 20.396], [1.493, 2.503, 18.819], [7.496, 0.879, 17.115], [6.096, 3.924, 19.622], [10.281, 9.219, 18.946], [3.558, 5.953, 13.195], [4.811, 5.396, 15.601], [8.336, 3.942, 17.197], [7.23, 5.284, 16.681], [5.806, 0.376, 18.817], [8.251, 7.817, 18.715]]}, "structure_after_r2SCAN": {"cell_angstrom": [10.5, 10.5, 30.0], "elements": "O O O O O O Si Si O Si Si O Si Si O O O Si O O O O O Si O Si O O O O O O Si O O Si Si Si O Si O O O O Si O O O Si O O Si Si Si O Si O O O Si O Si O O O Si O O O Si O O O Hf O Hf O O Hf O O O O O Hf Hf O O O O O O Hf O Hf O O O O Hf O O O O O O Hf Hf Hf Hf O O Hf O O O Hf Hf O O O Hf O O O Hf Hf Hf O Hf O O O Hf Hf O O Hf O O O O O Hf O O O O O Dy O O Nb O O Nb Dy O O Dy Nb Dy O O Nb O O O", "tags": "010010110101110000001111100001100101110110010101000011100010001111111111211221122212122212112112111122211112121122222122212122222121121112112111111111111111111111111111", "positions_angstrom": [[6.141, 8.973, 7.596], [2.275, 3.638, 13.144], [9.391, 1.949, 9.356], [10.166, 5.298, 6.55], [0.814, 7.83, 10.225], [6.963, 2.756, 8.708], [8.368, 3.197, 9.441], [8.655, 8.03, 16.769], [1.742, 6.793, 5.778], [4.513, 8.507, 10.631], [8.683, 5.002, 7.156], [8.727, 0.471, 11.388], [8.715, 3.77, 12.484], [2.864, 6.2, 11.742], [5.403, 3.307, 6.75], [3.148, 7.397, 7.954], [1.824, 9.548, 8.279], [3.17, 6.574, 6.55], [3.683, 3.306, 8.728], [4.172, 9.455, 9.345], [3.226, 7.829, 11.435], [6.321, 1.741, 11.594], [9.362, 7.325, 11.963], [3.035, 3.543, 10.208], [5.348, 9.366, 11.699], [0.199, 6.823, 6.3], [8.494, 9.266, 6.872], [4.538, 7.1, 5.821], [6.724, 8.22, 5.3], [3.93, 2.574, 11.14], [0.777, 1.504, 12.532], [7.877, 6.436, 6.934], [0.592, 8.653, 8.866], [1.51, 3.184, 10.6], [10.077, 9.801, 9.349], [9.037, 0.422, 9.807], [0.429, 7.657, 11.808], [6.184, 9.074, 13.091], [7.638, 0.006, 9.11], [7.937, 6.588, 12.102], [5.088, 9.087, 14.278], [3.407, 5.007, 6.801], [8.854, 4.558, 8.729], [10.297, 3.934, 12.521], [5.357, 8.448, 6.239], [5.682, 4.433, 11.082], [4.016, 9.436, 6.581], [5.134, 3.254, 13.398], [8.147, 7.855, 6.09], [7.968, 3.675, 6.47], [6.979, 1.038, 6.762], [7.304, 10.127, 7.583], [5.322, 3.008, 11.825], [5.935, 5.717, 10.121], [7.212, 10.328, 13.277], [4.506, 4.257, 7.717], [0.11, 7.644, 7.702], [5.345, 5.358, 8.63], [6.949, 7.638, 12.884], [3.329, 9.028, 8.029], [9.567, 7.525, 5.322], [6.842, 2.643, 7.098], [8.204, 3.551, 10.972], [8.26, 2.363, 13.205], [5.234, 7.154, 10.244], [7.6, 1.121, 12.369], [3.149, 5.168, 10.548], [0.751, 1.49, 15.837], [7.433, 6.203, 10.593], [1.111, 3.022, 12.207], [1.317, 6.334, 12.187], [0.902, 8.82, 12.824], [10.622, 3.739, 24.474], [3.434, 8.91, 18.32], [5.367, 8.513, 19.008], [10.62, 10.43, 22.948], [5.37, 9.311, 22.661], [7.175, 7.835, 20.68], [5.186, 6.926, 20.392], [5.369, 6.589, 22.462], [5.371, 4.06, 22.652], [7.118, 3.74, 24.471], [4.79, 3.117, 19.666], [8.87, 9.315, 22.656], [5.479, 1.333, 20.314], [7.12, 5.178, 22.942], [10.622, 6.546, 24.414], [10.618, 1.296, 24.425], [6.94, 5.348, 20.794], [1.869, 9.31, 22.657], [10.62, 5.346, 20.844], [1.973, 10.338, 18.826], [1.869, 7.837, 24.046], [3.673, 0.53, 20.746], [10.697, 4.016, 19.243], [8.871, 4.065, 22.66], [8.725, 10.604, 18.871], [8.532, 2.741, 15.83], [7.209, 2.653, 20.463], [7.141, 9.33, 19.333], [5.378, 1.339, 22.464], [8.87, 6.592, 22.459], [3.617, 8.986, 24.476], [6.082, 0.896, 15.566], [10.521, 7.778, 20.246], [9.151, 9.559, 16.506], [3.706, 4.295, 14.343], [1.87, 2.591, 24.05], [8.846, 6.634, 20.294], [5.369, 7.839, 24.048], [10.618, 4.272, 17.002], [10.618, 0.115, 20.698], [10.622, 5.176, 22.942], [3.62, 6.543, 24.418], [1.874, 6.587, 22.46], [10.618, 8.987, 24.473], [3.62, 10.424, 22.948], [1.256, 6.311, 16.721], [7.119, 6.546, 24.417], [7.12, 8.988, 24.474], [8.871, 1.344, 22.465], [1.79, 1.246, 20.243], [1.872, 4.058, 22.656], [7.092, 7.926, 16.289], [3.621, 3.737, 24.473], [3.621, 5.176, 22.943], [8.869, 7.842, 24.044], [5.372, 2.592, 24.047], [3.622, 1.295, 24.417], [8.969, 1.536, 20.312], [1.866, 1.338, 22.467], [7.131, 10.612, 20.9], [5.657, 5.812, 18.589], [7.12, 10.43, 22.949], [1.75, 2.871, 16.64], [9.26, 2.605, 18.533], [3.661, 5.586, 20.819], [8.87, 2.592, 24.051], [1.719, 7.802, 18.162], [10.681, 2.621, 20.697], [7.124, 1.297, 24.425], [3.547, 2.408, 15.628], [1.642, 5.389, 18.718], [1.842, 6.663, 20.258], [8.866, 5.108, 18.949], [3.851, 10.333, 16.916], [8.068, 5.192, 12.964], [2.827, 10.424, 14.238], [6.907, 3.292, 17.825], [3.014, 8.252, 13.828], [1.864, 7.535, 15.384], [9.834, 6.963, 16.502], [5.753, 6.537, 16.689], [2.337, 4.724, 15.872], [4.2, 7.526, 16.967], [4.293, 0.621, 15.366], [0.672, 0.194, 14.09], [3.365, 8.019, 20.231], [1.762, 2.592, 18.652], [7.778, 1.03, 16.92], [6.345, 4.059, 19.404], [10.563, 9.324, 18.709], [3.699, 5.997, 13.121], [5.072, 5.473, 15.422], [8.617, 4.095, 17.002], [7.511, 5.44, 16.486], [6.117, 0.527, 18.598], [8.513, 7.95, 18.473]]}, "notes_on_the_results": {"known_limit": "Where our DFT code holds a lanthanide's 4f shell in the core, it uses pslibrary's PAW files with an added f projector. That projector was set by agreement with VASP, so a repeat in VASP isn't wholly independent. "}, "run_times": ["melt and quench of 2 cells with the learned potential PET-MAD, 64 runs (168 atoms): 1,987 to 5,715 s each on 4 vCPUs (AMD EPYC, Intel Xeon).", "r²SCAN relaxation in our DFT code, 127 runs (168 atoms): 121 to 622 s each on 16 vCPUs (AMD EPYC, Intel Xeon).", "HSE06 single point in our DFT code, 4 runs (168 atoms): 424 to 1,151 s each on 16 vCPUs (AMD EPYC, Intel Xeon)."]}